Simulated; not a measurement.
{"formula": "VMo14Cr", "space_group": "P4/mmm", "property": "electric field gradients and quadrupole couplings", "method": {"name": "r²SCAN", "program": "dft", "known_error": "In our tests on 74 crystals, 83 quadrupole couplings of various elements lay typically 10% from the measured ones, and within 25% four times in five, though small ones can be far off."}, "notes": ["The gradients are for atoms at rest. Vzz is the tensor's principal value of largest size. A coupling is the size of eQVzz/h, for the isotope's tabulated quadrupole moment Q (Stone, IAEA, INDC(NDS)-0833, 2021). A site's number counts its element's sites in the structure's order.", "The remaining notes are on the crystal's structure and ground state.", "r²SCAN puts the magnetic metals Cr, Fe and Co too low in energy beside many of their compounds, so one that has been made can seem unstable, most of all where that element is among its competing phases."], "caution": "Some of these results are doubtful; see the notes after them.", "values": {"sites": {"V": {"Vzz_1e21_V_per_m2": -0.17, "asymmetry": 0.0, "Vzz_axis": "along c", "isotope": "51V", "quadrupole_coupling_size_MHz": 0.208, "highest_NQR_line_MHz": 0.045}, "Mo1": {"Vzz_1e21_V_per_m2": -0.1, "asymmetry": 0.0, "isotope": "95Mo", "quadrupole_coupling_size_MHz": 0.053, "highest_NQR_line_MHz": 0.016}, "Mo2": {"Vzz_1e21_V_per_m2": 1.65, "asymmetry": 0.0, "isotope": "95Mo", "quadrupole_coupling_size_MHz": 0.876, "highest_NQR_line_MHz": 0.263}, "Mo3": {"Vzz_1e21_V_per_m2": null}, "Mo4": {"Vzz_1e21_V_per_m2": 1.81, "asymmetry": 0.21, "isotope": "95Mo", "quadrupole_coupling_size_MHz": 0.964, "highest_NQR_line_MHz": 0.287}, "Mo5": {"Vzz_1e21_V_per_m2": null}, "Cr": {"Vzz_1e21_V_per_m2": -0.31, "asymmetry": 0.0, "isotope": "53Cr", "quadrupole_coupling_size_MHz": 1.13, "highest_NQR_line_MHz": 0.567}}}, "structure": {"cell": {"a": 6.247, "c": 6.249}, "sites": [["V", "1a", 0, 0, 0], ["Mo", "1b", 0, 0, 0.5], ["Mo", "1d", 0.5, 0.5, 0.5], ["Mo", "2e", 0, 0.5, 0.5], ["Mo", "2f", 0, 0.5, 0], ["Mo", "8r", 0.2507, 0.2507, 0.2468], ["Cr", "1c", 0.5, 0.5, 0]], "relaxed_in": "r²SCAN", "starting_structure": "a calculated one from the Alexandria database"}, "ground_state": {"method": "r²SCAN", "program": "dft", "energy_above_hull_meV_per_atom": 36, "magnetic_order": "none"}, "notes_on_the_results": {"notes": ["In 10²¹ V/m², Vzz comes out as +0.3 (asymmetry 0.22) at Mo3 and +0.17 (asymmetry 0.19) at Mo5. That isn't given as a value, since it changes much with the k-points.", "At V, a coarser mesh of k-points changes the gradient by 25%.", "By Löwdin's projections, V's d orbitals hold 3.85 electrons, and dxy + dx²−y² − (dxz + dyz)/2 − dz² is 0.00, with z along the axis of Vzz. These counts move charge from anions to cations, so they compare only between sites with like neighbours, and to about 0.03 electron. A positive imbalance makes Vzz more positive, but uneven p orbitals, which aren't counted, often outweigh it.", "At Mo1, Mo2, Mo4 and Cr, a coarser mesh of k-points may change the gradient by up to a quarter, or by 0.04 × 10²¹ V/m² where it is small."]}, "run_times": {"this_property": ["r²SCAN single point with electric field gradients (16 atoms, 700 k-points): 14 s on 16 vCPUs (AMD EPYC).", "r²SCAN single point with electric field gradients (16 atoms, 360 k-points): 33 s on 4 vCPUs (AMD EPYC).", "r²SCAN single point (16 atoms, 864 k-points): 27 s on 16 vCPUs (AMD EPYC).", "Together these used 13 vCPU-minutes."]}}